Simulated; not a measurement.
{"material": "amorphous Zn₇₅Sn₂₀In₅ oxide", "nominal_atomic_percent": {"In": 2.25, "O": 55.06, "Sn": 8.99, "Zn": 33.71}, "how_its_cells_were_made": "The learned potential PET-MAD-S 1.6 cooled 6 melts of about 99 atoms (starting temperature 3200 to 3600 K) at 71 to 230 K/ps, with its pressure corrected to DFT's, to 45% of their starting temperature, and then to 300 K in a few ps. VASP, in r²SCAN+rVV10 without spin, then relaxed each glass's atoms and volume at 0 K. Springs kept the hot anions from pairing. So fast a quench leaves more disorder than a real glass has, and the composition may really crystallise or unmix.", "cell": "Number 4 of 6. One cell's values scatter about the glass's.", "atoms_in_the_cell": {"In": 2, "O": 55, "Sn": 9, "Zn": 34}, "structure": {"method": "A learned potential's quench, last relaxed in r²SCAN+rVV10 by our DFT code.", "cubic_cell_side_angstrom": 10.759, "positions_angstrom": {"In": [[8.74, 7.99, 8.73], [7.91, 4.97, 9.5]], "O": [[5.27, 1.09, 7.73], [4.86, 8.87, 8.24], [0.51, 5.36, 5.42], [3.06, 1.27, 1.63], [5.91, 0.05, 2.48], [5.57, 0.19, 10.41], [1.81, 8.69, 7.91], [10.1, 0.84, 4.18], [7.02, 8.43, 10.58], [2.99, 7.56, 2.85], [2.26, 10.75, 9.9], [5.12, 2.82, 0.25], [10.64, 1.43, 9.18], [2.01, 10.64, 4.36], [2.19, 0.97, 7.17], [8.24, 6.96, 4.91], [1.48, 2.48, 4.06], [9.19, 6.52, 10.18], [4.44, 1.92, 4.76], [2.72, 7.12, 5.81], [8.2, 1.76, 6.56], [6.26, 5.78, 10.69], [0.9, 7.49, 0.38], [3.29, 3.76, 6.84], [0.7, 9.9, 2.2], [5.59, 7.63, 5.42], [0.46, 1.93, 1.17], [7.04, 6.68, 8.17], [9.45, 3.78, 10.55], [1.1, 5.52, 8.68], [6.07, 7.76, 2.58], [7.73, 9.71, 8.1], [6.87, 10.15, 5.41], [6.0, 4.62, 5.94], [8.33, 9.38, 3.06], [6.26, 3.76, 8.54], [3.59, 5.01, 4.1], [10.15, 7.25, 7.4], [3.22, 5.49, 0.81], [5.92, 4.48, 2.61], [6.9, 2.57, 4.08], [4.12, 6.22, 8.62], [8.99, 10.6, 0.6], [7.9, 1.59, 9.52], [2.11, 3.32, 9.66], [4.28, 8.36, 0.08], [0.26, 2.77, 6.59], [8.52, 5.69, 2.01], [0.46, 5.5, 2.64], [8.87, 4.28, 7.73], [10.56, 10.5, 6.7], [10.38, 9.25, 9.43], [0.19, 8.19, 4.48], [9.18, 3.91, 4.14], [8.19, 2.19, 1.69]], "Sn": [[5.59, 7.37, 9.52], [5.13, 3.73, 4.32], [0.92, 10.48, 8.44], [7.03, 8.41, 4.21], [5.94, 1.96, 9.41], [0.88, 1.12, 5.57], [7.88, 3.92, 2.65], [9.49, 1.77, 0.13], [1.42, 0.99, 2.68]], "Zn": [[7.29, 3.43, 6.8], [4.96, 4.65, 0.88], [2.75, 7.53, 0.88], [0.33, 4.21, 9.82], [10.05, 9.7, 3.74], [6.93, 6.39, 6.24], [1.82, 8.82, 3.6], [5.99, 10.04, 7.2], [8.78, 2.12, 4.75], [0.34, 3.99, 3.97], [3.97, 10.0, 9.65], [4.92, 1.27, 1.39], [7.86, 0.26, 2.16], [2.39, 5.17, 5.77], [2.79, 5.2, 9.7], [2.36, 5.59, 2.6], [4.13, 7.07, 4.33], [10.35, 5.33, 7.1], [0.72, 7.42, 9.12], [10.72, 9.34, 0.56], [0.83, 7.96, 6.27], [4.79, 4.69, 7.62], [9.55, 2.37, 7.86], [7.29, 6.94, 1.26], [10.26, 6.15, 1.06], [1.74, 2.95, 7.81], [8.61, 10.62, 6.65], [7.55, 10.31, 10.01], [3.88, 1.78, 6.59], [5.97, 0.78, 4.33], [2.15, 1.76, 10.74], [10.03, 6.45, 4.21], [3.51, 7.84, 7.34], [5.56, 9.18, 1.36]]}}, "density": {"method": "The volume that VASP's r²SCAN+rVV10 gave after the learned potential's quench.", "known_error": "It was 4% from the measured density (root mean square) in 45 oxide glasses and dense films.", "g_per_cm3": 5.87}, "thermal_conductivity": {"method": "Calculated by the harmonic theory of Allen and Feldman, in r²SCAN+rVV10 without spin, by our plane-wave PAW DFT code. That relaxed the cell's atoms again at its volume, to 0.003 eV/Å, and found its force constants by perturbation theory, at 500 eV and Γ. They were interpolated to 4×4×4 wavevectors, with the long-ranged forces of the Born charges. A mode's diffusivity sums its couplings to the others by the heat flux, and we gave that sum's delta function a Gaussian's standard deviation of 0.97 meV, which is four spacings of the lower half of the modes. The modes have Bose–Einstein statistics, and the structure is frozen at every temperature. Anharmonicity, the long free paths of sound waves, any electrons' heat and a film's interfaces are left out.", "known_error": "It usually reads low, and it failed its check on films. For about 55 bulk oxide glasses at room temperature, it gave a median 0.8 of the measured value, and 0.65 to 1.1 for eight in ten. About a quarter of those were measured as diffusivities, which we multiplied by our own heat capacities. For 19 oxide and nitride films the median was 0.8 too, but that range was 0.5 to 1.6, and it predicted the changes between one laboratory's films no better than assuming none. In–Zn and In–Ga–Zn oxides read 0.45 to 0.75, and no oxide of Hf or Zr could be checked. Other temperatures are nearly unchecked, and the cold values can be much lower still, as Si₃N₄'s was at 100 K.", "at_300_k_w_per_m_k": 0.747, "along_x_y_and_z_at_300_k_w_per_m_k": [0.729, 0.728, 0.782], "by_temperature_w_per_m_k": {"100 K": 0.443, "150 K": 0.567, "200 K": 0.65, "250 K": 0.707, "300 K": 0.747, "400 K": 0.794, "500 K": 0.82, "600 K": 0.835}}, "dielectric_response": {"method": "Perturbation theory in r²SCAN+rVV10 by our DFT code, on a shifted 2×2×2 mesh, with the ions' part from the harmonic modes at Γ. One soft mode can dominate that part in a cell.", "known_error": "These weren't themselves checked against measurements. In 356 oxide cells both constants were a median 2% above those of a method in VASP, whose static constant erred by about 25% against measured oxides. That one was 1.6 to 1.8 times too high for five of nine films with much La or Zr, and only 0.4 to 0.6 of the four highest measured constants, those of Nb₂O₅, SrTa₂O₆, LaLuO₃ and a bismuth borate.", "electronic_dielectric_constant": 4.22, "static_dielectric_constant": 13.7, "mean_born_charges_e": {"In": 3.21, "O": -2.04, "Sn": 3.79, "Zn": 2.11}}, "notes_on_the_results": {"remarks": ["1 of the 6 melts showed Bragg peaks at first, and ended amorphous only when cooled again, faster."]}, "run_times": ["r²SCAN+rVV10 relaxation, perturbation theory with a field and Allen–Feldman sums in our DFT code (100 atoms): 681 s on 16 vCPUs (AMD EPYC)."]}